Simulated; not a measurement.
{"formula": "CaSn4Te5", "space_group": "I4/mmm", "property": "refractive index and optical absorption", "method": {"name": "r²SCAN with spin–orbit coupling, by independent particles, with the shift that would give HSE06's gap without the coupling, and without excitons, local fields or phonons", "program": "dft", "known_error": "In our tests it missed 15 measured gaps of compounds of Tl, Pb or Bi by 0.4 eV on average, mostly too low, and eight refractive indices were 4% too high."}, "notes": ["Each transition is smeared by 0.1 eV, which limits how well an onset is placed.", "The remaining notes are on the crystal's structure and ground state.", "The ground state's two gaps alone don't show whether spin–orbit coupling has inverted the bands.", "With spin–orbit coupling a gap in r²SCAN+rVV10 is usually too narrow, unless the bands are inverted, so it needn't be nearer the real one than the gap without."], "caution": "The crystal's structure or ground state is in some doubt; see the notes after the results.", "structure": {"cell": {"a": 4.479, "c": 31.822}, "sites": [["Ca", "2a", 0, 0, 0], ["Sn", "4e", 0, 0, 0.2007], ["Sn", "4e", 0, 0, 0.3997], ["Te", "2b", 0, 0, 0.5], ["Te", "4e", 0, 0, 0.1003], ["Te", "4e", 0, 0, 0.3]], "relaxed_in": "r²SCAN+rVV10", "starting_structure": "a calculated one, made by putting other elements into a structure from the Materials Project or the Crystallography Open Database and relaxing it with the learned potential PET-OMat"}, "values": {"refractive_index_at_long_wavelengths": 6.09, "electronic_permittivity": 37.1, "refractive_index_at_589_nm": 3.62, "refractive_index_at_589_nm_by_polarisation": {"across c": 3.11, "along c": 4.99}, "birefringence_at_long_wavelengths": 1.142, "birefringence_at_589_nm": 1.871, "abbe_number": null, "onset_of_direct_absorption_at_1_per_μm_eV": 0.36, "onset_above_band_gap_eV": 0.05, "onset_of_direct_absorption_at_10_per_μm_eV": 0.83, "direct_absorption_at_589_nm_per_μm": 90, "efficiency_of_an_ideal_solar_cell_0.5_μm_thick_by_direct_absorption_percent": 5.4}, "ground_state": {"method": "r²SCAN+rVV10", "program": "dft", "energy_above_hull_meV_per_atom": 10, "magnetic_order": "none"}, "notes_on_the_results": {"notes": ["Every transition is moved up by 0.13 eV, which without the coupling would make the least direct gap 0.53 eV, as in HSE06. The coupling narrows r²SCAN's least direct gap by 0.22 eV, to 0.18 eV, which the shift makes 0.31 eV. It narrows r²SCAN's band gap by 0.21 eV, and the same change turns the 0.53 eV in HSE06 into 0.31 eV.", "Some polarisation reaches 1 per μm at 0.34 eV, and at 0.59 eV all of them do, a spread of 0.25 eV. By axis, it is first reached at 0.34 eV across c and 0.59 eV along c.", "Up to 7 eV, the mean ε₂, smoothed, has a peak of 53 at 1.7 eV.", "Light of 589 nm lies above the direct gap, so the index there is the real part of a complex one, which we haven't tested and which can change fast with the wavelength. The mean index doesn't rise from 656 nm to 486, where it is 4.47 and 3.23, so it has no Abbe number.", "Sunlight (AM1.5G) offers 68.8 mA/cm² above the band gap of 0.31 eV, of which a film 500 nm thick on a mirror, with no reflection at its front, absorbs 67.8. With only the radiative loss of a perfect absorber with that gap, a film's efficiency would be 5.4%.", "Without the coupling, by the same functional and shift, absorption would reach 1 per μm at 0.63 eV, which is 0.10 eV above its band gap of 0.53 eV; the spread between polarisations would be 0.17 eV; at 589 nm the absorption would be 94 per μm and the index 3.46; a film's efficiency would be 15.2%.", "The onsets share the error of HSE06's gap. In our tests on 27 semiconductors to which it gave under 1 eV, HSE06 missed the measured gap by 0.2 eV on average.", "The remaining notes are on the crystal's structure and ground state.", "In r²SCAN+rVV10, a gap as narrow as this crystal's is often half the real one, or less."]}, "run_times": {"this_property": ["r²SCAN single point, 2 runs (10 atoms): 8 s (25 k-points) and 16 s (144 k-points) on 4 vCPUs (AMD EPYC).", "r²SCAN single point with band energies, 6 runs (10 atoms, 81 k-points): from 12 s (bands at 10 k-points) to 23 s (bands at 60 k-points) on 4 vCPUs (AMD EPYC), summing to 1.7 min.", "HSE06 single point with band energies (10 atoms, 49 k-points, bands at 6 k-points): 39 s on 16 vCPUs (AMD EPYC).", "r²SCAN+SOC single point with band energies (10 atoms, 49 k-points, with a search for the band edges over many further k-points): 38 s on 16 vCPUs (AMD EPYC).", "r²SCAN+SOC ground state and band symmetries (10 atoms, 6×6×6 k-mesh): 1.9 min on 16 vCPUs (AMD EPYC).", "r²SCAN+SOC single point with independent-particle optics (10 atoms, 144 k-points, 3,888-point k-mesh for the optics, 122 empty bands): 26 min on 32 vCPUs (AMD EPYC).", "r²SCAN single point with independent-particle optics (10 atoms, 144 k-points, 3,888-point k-mesh for the optics, 61 empty bands): 2.7 min on 16 vCPUs (AMD EPYC).", "r²SCAN single point with independent-particle optics (10 atoms, 128 k-points, 61 empty bands): 9.4 min on 4 vCPUs (AMD EPYC).", "Together these used 16 vCPU-hours."]}}